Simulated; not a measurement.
{"formula": "PrAu2In4", "space_group": "Pnma", "property": "electric field gradients and quadrupole couplings", "method": {"name": "r²SCAN", "program": "our DFT code", "known_error": "These runs use's own PAW data, which differ from the ground state's."}, "notes": ["The gradients are for atoms at rest. Vzz is the tensor's principal value of largest size. A coupling is the size of eQVzz/h, for the isotope's tabulated quadrupole moment Q (Stone, IAEA, INDC(NDS)-0833, 2021). A site's number counts its element's sites in the structure's order.", "Spin–orbit coupling is left out, which can move the gradients at and beside Au and In. In our tests it moved some heavy elements' by next to nothing, and Bi's in Bi₂Se₃ by over half.", "In our tests on five metals of lanthanides with 4f in the core, each relaxed in both codes, our DFT code's and VASP's gradients at atoms other than the lanthanide and Pt differed by up to a quarter, and small ones and their asymmetries by more.", "Any hyperfine field from the 4f moments of Pr is left out.", "The remaining notes are on the crystal's structure and ground state.", "Pr is calculated as trivalent, with its 4f electrons held in the core, so their moment and levels are left out. Its PAW file is pslibrary's, regenerated with an added f projector that was set by agreement with VASP.", "The ground state's values with spin–orbit coupling are our DFT code's without it, plus the changes that VASP finds in r²SCAN, since our DFT code can't add it with our PAW files that hold 4f electrons in the core."], "caution": "Some of these results are doubtful; see the notes after them.", "values": {"sites": {"Pr": {"Vzz_1e21_V_per_m2": null}, "Au1": {"Vzz_1e21_V_per_m2": 4.71, "asymmetry": 0.35, "Vzz_axis": "at 64° to its shortest bond (to In)", "isotope": "197Au", "quadrupole_coupling_size_MHz": 62.3, "highest_NQR_line_MHz": 31.7}, "Au2": {"Vzz_1e21_V_per_m2": 4.92, "asymmetry": 0.65, "Vzz_axis": "at 71° to its shortest bond (to In)", "isotope": "197Au", "quadrupole_coupling_size_MHz": 65.0, "highest_NQR_line_MHz": 34.7}, "In1": {"Vzz_1e21_V_per_m2": -8.83, "asymmetry": 0.46, "isotope": "115In", "quadrupole_coupling_size_MHz": 165, "highest_NQR_line_MHz": 27.0}, "In2": {"Vzz_1e21_V_per_m2": 7.71, "asymmetry": 0.46, "isotope": "115In", "quadrupole_coupling_size_MHz": 144, "highest_NQR_line_MHz": 23.6}, "In3": {"Vzz_1e21_V_per_m2": -6.25, "asymmetry": 0.66, "isotope": "115In", "quadrupole_coupling_size_MHz": 117, "highest_NQR_line_MHz": 18.7}, "In4": {"Vzz_1e21_V_per_m2": 9.96, "asymmetry": 0.29, "isotope": "115In", "quadrupole_coupling_size_MHz": 186, "highest_NQR_line_MHz": 30.8}}}, "structure": {"cell": {"a": 18.565, "b": 4.653, "c": 7.52}, "sites": [["Pr", "4c", 0.1427, 0.25, 0.0275], ["Au", "4c", 0.2159, 0.25, 0.5362], ["Au", "4c", 0.4632, 0.25, 0.7464], ["In", "4c", 0.0652, 0.25, 0.4793], ["In", "4c", 0.3111, 0.25, 0.2382], ["In", "4c", 0.3155, 0.25, 0.8273], ["In", "4c", 0.4651, 0.25, 0.3639]], "relaxed_in": "r²SCAN", "starting_structure": "a measured one from the Crystallography Open Database"}, "ground_state": {"method": "r²SCAN", "program": "our DFT code", "energy_above_hull_meV_per_atom": 7, "magnetic_order_without_4f_moments": "none"}, "notes_on_the_results": {"notes": ["In 10²¹ V/m², Vzz comes out as +7.19 (asymmetry 0.49) at Pr. That isn't given as a value, since the 4f electrons are frozen as a round shell, which leaves out their own gradient.", "At Au2, a coarser mesh of k-points changes the gradient by 6%.", "By Löwdin's projections in our DFT code, Au1's d orbitals hold 9.59 electrons, and dxy + dx²−y² − (dxz + dyz)/2 − dz² is −0.01, with z along the axis of Vzz; Au2's d orbitals hold 9.59 electrons, and dxy + dx²−y² − (dxz + dyz)/2 − dz² is −0.01, with z along the axis of Vzz. These counts move charge from anions to cations, so they compare only between sites with like neighbours, and to about 0.03 electron. A positive imbalance makes Vzz more positive, but uneven p orbitals, which aren't counted, often outweigh it.", "The gradient at Au1 and Au2 is less sure than the known error says. Those of linear gold(I) were 11 to 38% too small, and those of square-planar gold(III) up to 1.9 mm/s off, most of all where the measured one is near zero.", "At In1, In2, In3 and In4, a coarser mesh of k-points may change the gradient by up to a quarter, or by 0.04 × 10²¹ V/m² where it is small."]}, "run_times": {"this_property": ["Our DFT code, r²SCAN single point with electric field gradients (28 atoms, 160 k-points): 4.5 min on 4 vCPUs (Intel Xeon).", "Our DFT code, r²SCAN single point with electric field gradients on a coarser k-mesh as a check (28 atoms, 100 k-points): 3.2 min on 4 vCPUs (Intel Xeon).", "Our DFT code, r²SCAN single point (28 atoms, 140 k-points): 76 s on 16 vCPUs (AMD EPYC).", "Together these used 51 vCPU-minutes."]}}